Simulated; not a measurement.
{"formula": "Na4Er3InO8", "space_group": "R-3m", "property": "relaxed structure and formation energy", "method": {"name": "r²SCAN", "program": "our DFT code", "known_error": "On compounds of trivalent lanthanides with 4f in the core in our tests, it missed measured volumes by 1.5% and five formation enthalpies by 0.1 eV per atom on average. Its competing phases and elements may have used any of our builds. Put on one zero, their energies agreed within 0.13 meV per atom in nine of ten, but about one magnetic run in fifty ended in another state."}, "notes": ["A learned potential took the relaxation's first steps, and DFT finished it. No distortion of lower symmetry was looked for, except any that an order of spins or orbitals brings, so the crystal may be unstable against one.", "The hull is built from a list of measured and predicted phases of these elements, in the same method. Most of those were relaxed by a learned potential and then loosely by DFT, which in a few left the potential's cell as it was.", "A label such as Na1 counts that element's sites, in the structure's order.", "Our list of phases has no other structure of this formula, so none was compared.", "Er is calculated as trivalent, with its 4f electrons held in the core, so their moment and levels are left out. Its PAW file is pslibrary's, regenerated with an added f projector that was set by agreement with VASP.", "Holding 4f in the core leaves false steps in formation energy from one lanthanide to the next. In our tests against measurement, and relative to La₂O₃, the sesquioxides in plain r²SCAN are bound too weakly by 0.4 eV for each Pr, 0.25 for Nd and 0.1 for Sm, and too strongly by up to 0.1 for Tb to Er and 0.2 for Tm. Gd's and Lu's, with 4f in the valence, are 0.15 and 0.2 too weak on that scale. The steps are smaller in alloys. The energy above the hull mostly cancels these steps. A frozen 4f shell overstates the lanthanides' contraction. In our r²SCAN tests against measured cells, insulators' volumes were typically 2% too large with Pr or Nd and 1 to 2% too small with Dy to Tm, against 0.5% too large with Y, La or Lu.", "The gap in r²SCAN is usually too narrow, but the 4f levels that are left out, above all Pr's and Tb's, can really lie inside a wide gap, and make the real one narrower still."], "caution": "Some of these results are doubtful; see the notes after them.", "values": {"formation_energy_eV_per_atom": -2.79, "energy_above_hull_meV_per_atom": 23, "band_gap_eV": 3.65, "density_g_per_cm3": 6.61, "volume_Å3_per_atom": 13.13, "magnetic_order_without_4f_moments": "none", "dimensions_of_bonding": 3, "is_polar": false, "nearest_neighbours_Å": {"Er–O": 2.24, "In–O": 2.24, "Na–O": 2.47}, "neighbours": {"Na1": "6 O at 2.49 Å [NaO₆ octahedron, angles 85 to 95°]", "Na2": "6 O (4 at 2.47 and 2 at 2.49 Å) [NaO₆ octahedron, angles 84 to 96°]", "Er": "6 O (2 at 2.24 and 4 at 2.26 Å) [ErO₆ octahedron, angles 84 to 96°]", "In": "6 O at 2.24 Å [InO₆ octahedron, angles 85 to 95°]", "O1": "3 Er at 2.24 Å and 3 Na at 2.49 Å", "O2": "1 In at 2.24 Å, 2 Er at 2.26 Å and 3 Na (2 at 2.47 and 1 at 2.49 Å)"}, "shortest_distances_of_other_pairs_Å": {"Na–Na": 3.32, "Er–Er": 3.32, "Er–In": 3.32, "Na–Er": 3.35, "Na–In": 3.35}, "lowest_mixture_of_other_formulas": [{"formula": "NaErO2", "space_group": "C2/c", "share_of_atoms": 0.75, "formation_energy_eV_per_atom": -3.124, "structure_is_from": "the Materials Project"}, {"formula": "NaInO2", "space_group": "R-3m", "share_of_atoms": 0.25, "formation_energy_eV_per_atom": -1.88, "structure_is_from": "the Materials Project"}], "energy_above_that_mixture_meV_per_atom": 23}, "structure": {"cell": {"a": 6.647, "c": 16.471}, "sites": [["Na", "3a", 0, 0, 0], ["Na", "9e", 0.5, 0, 0], ["Er", "9d", 0.5, 0, 0.5], ["In", "3b", 0, 0, 0.5], ["O", "6c", 0, 0, 0.2367], ["O", "18h", 0.1653, 0.8347, 0.5715]], "relaxed_in": "r²SCAN", "before_relaxation": {"source": "a calculated one from the Alexandria database", "space_group": "R-3m", "cell": {"a": 6.716, "c": 16.752}, "sites": [["Na", "3a", 0, 0, 0], ["Na", "9e", 0.5, 0, 0], ["Er", "9d", 0.5, 0, 0.5], ["In", "3b", 0, 0, 0.5], ["O", "6c", 0, 0, 0.2359], ["O", "18h", 0.1661, 0.8339, 0.5712]]}}, "notes_on_the_results": {"notes": ["Through its 6 O, Na1 shares edges with 6 Na and 6 Er, and corners with 6 In. Through its 6 O, Na2 shares edges with 6 Na, 4 Er and 2 In, and corners with 6 Er. Through its 6 O, Er shares edges with 6 Na, 4 Er and 2 In, and corners with 6 Na. Through its 6 O, In shares edges with 6 Na and 6 Er, and corners with 6 Na.", "The formation energy is relative to bcc Na, hcp Er (taken without spin, though weak 5d moments would lower that metal by about 20 meV per atom in r²SCAN with 4f frozen), tetragonal In and O₂ molecules.", "No moments survive from a start with parallel spins.", "Whether the band gap is direct is left open, since the calculated cell is nearly 4 copies of a smaller one, whose bands it folds together."]}, "run_times": {"relaxation_and_ground_state": ["The learned potential PET-OMat, first guess at the structure, which DFT may not use (16 atoms): 12 s on 4 vCPUs (AMD EPYC).", "Our DFT code, r²SCAN single point, 2 runs (16 atoms): 7 s (50 k-points, spin-polarised) and 9 s (6×6×6 k-mesh) on 4 vCPUs (AMD EPYC).", "Our DFT code, r²SCAN relaxation (16 atoms, 50 k-points, 5 steps): 8 s on 4 vCPUs (AMD EPYC).", "Our DFT code, r²SCAN single point with band energies, 2 runs (16 atoms, 50 k-points): 4 s (bands at 3 k-points) and 8 s (bands at 50 k-points) on 4 vCPUs (AMD EPYC).", "Together these used 3.2 vCPU-minutes."]}}